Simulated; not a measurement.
{"formula": "Pb3Zn3V2TeO14", "space_group": "P321", "property": "refractive index and optical absorption", "method": {"name": "r²SCAN by independent particles, moved to HSE06's gap, without excitons, local fields, phonons or spin–orbit coupling", "program": "dft", "known_error": "In our tests on 54 crystals with direct gaps over 1.2 eV, it missed the refractive index measured below the gap by 3% on average, while Abbe numbers were about a quarter too high, and absorption near the edge was often only half the measured."}, "notes": ["If p, d or f levels of Pb and Te form a band edge, spin–orbit coupling mixes them, which can brighten a weak or forbidden transition, though not one that parity forbids.", "The onsets share the error of HSE06's gap. In our tests on 35 oxides of early transition metals to which it gave over 4 eV, HSE06's gap was always wider than the measured one, mostly an edge of absorption, by 1.0 eV on average.", "Coordinates of k are in the reciprocal axes of the conventional cell.", "The remaining notes are on the crystal's structure and ground state.", "In our tests on thirteen oxides of pentavalent V, the gap in r²SCAN was from 13% narrower than the measured one to 30% wider, and more often wider.", "With spin–orbit coupling a gap in r²SCAN is usually too narrow, so it needn't be nearer the real one than the gap without."], "caution": "Some of these results are doubtful; see the notes after them.", "structure": {"cell": {"a": 8.637, "c": 5.189}, "sites": [["Pb", "3e", 0.393, 0, 0], ["Zn", "3f", 0.7572, 0, 0.5], ["V", "2d", "1/3", "2/3", 0.5492], ["Te", "1a", 0, 0, 0], ["O", "2d", "1/3", "2/3", 0.2263], ["O", "6g", 0.0873, 0.2101, 0.2131], ["O", "6g", 0.1917, 0.7355, 0.6714]], "relaxed_in": "r²SCAN", "starting_structure": "a measured one from the Crystallography Open Database"}, "values": {"refractive_index_at_long_wavelengths": 2.04, "electronic_permittivity": 4.17, "refractive_index_at_589_nm": 2.1, "refractive_index_at_589_nm_by_polarisation": {"across c": 2.09, "along c": 2.1}, "birefringence_at_long_wavelengths": 0.009, "birefringence_at_589_nm": 0.01, "abbe_number": 26, "onset_of_direct_absorption_at_1_per_μm_eV": 4.78, "onset_above_band_gap_eV": 0.47, "onset_of_direct_absorption_at_10_per_μm_eV": 4.85, "direct_absorption_at_589_nm_per_μm": 0, "efficiency_of_an_ideal_solar_cell_0.5_μm_thick_by_direct_absorption_percent": 0.0}, "measured": ["Measured on Pb3Zn3TeO6(VO4)2 (cheremnykhite): refractive index 1.997 (at 589 nm, greatest principal value).", "Measured on Pb3Zn3TeO6(VO4)2 (cheremnykhite): refractive index 1.986 (at 589 nm, least principal value)."], "ground_state": {"method": "r²SCAN", "program": "dft", "energy_above_hull_meV_per_atom": 0, "magnetic_order": "none"}, "notes_on_the_results": {"notes": ["Every transition is moved up by 1.06 eV, which makes the least direct gap 4.78 eV, as in HSE06. The band gap in HSE06 is 4.31 eV, and without phonons nothing is absorbed between the two.", "The transition across r²SCAN's least direct gap, at a point near k = (0, 0, 0.02), is weak: its Kane energy 2|p|²/m is 0.62 eV, as a mean over polarisations (0.10 across c and 1.7 along c). Several states lie at each end, and the Kane energy is summed over those at one end. The first transition at that point whose mean Kane energy is 1 eV or more lies 0.96 eV higher. But absorption is strong just above that gap, so the transition across the least direct gap doesn't describe the edge.", "Up to 12 eV, the mean ε₂, smoothed, has peaks of 6.5 at 8.1 eV and 2.5 at 11.1 eV.", "Spin–orbit coupling, which is left out, narrows the least direct gap by 0.23 eV, and may move the onsets by as much."]}, "run_times": {"this_property": ["HSE06 single point with band energies (23 atoms, 18 k-points, bands at 6 k-points): 45 s on 16 vCPUs (AMD EPYC).", "r²SCAN single point with independent-particle optics, 2 runs (23 atoms, 72 k-points): 49 s (1 k-point for the optics, 51 empty bands) and 15 min (81 empty bands) on 4 vCPUs (AMD EPYC).", "Together these used 77 vCPU-minutes."]}}